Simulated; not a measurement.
{"formula": "SrBeTh2N4", "space_group": "Cmcm", "property": "relaxed structure and formation energy", "method": {"name": "r²SCAN", "program": "our DFT code", "known_error": "On compounds other than oxides and halides in our tests, it missed measured formation enthalpies by 0.06 eV per atom and volumes by 1.6% on average. Its competing phases and elements may have used any of our builds. Put on one zero, their energies agreed within 0.13 meV per atom in nine of ten, but about one magnetic run in fifty ended in another state."}, "notes": ["A learned potential took the relaxation's first steps, and DFT finished it. No distortion of lower symmetry was looked for, except any that an order of spins or orbitals brings, so the crystal may be unstable against one.", "The values with spin–orbit coupling rest on a further run, with no atom moved. All the others leave it out. In our tests on ThN and ThTe, the coupling raised the formation energy by 0.01 eV per atom in our DFT code, but by 0.06 and 0.03 in VASP.", "The hull is built from a list of measured and predicted phases of these elements, in the same method. Most of those were relaxed by a learned potential and then loosely by DFT, which in a few left the potential's cell as it was.", "In our tests the cohesive energies of Th to Cm missed by up to 1 eV per atom.", "A label such as N1 counts that element's sites, in the structure's order.", "The formation energy is relative to fcc Sr (ferromagnetic in r²SCAN, unlike the real metal; the moments lower that metal by about 8 meV per Sr atom), hcp Be, fcc Th and N₂ molecules.", "Our list of phases has no other structure of this formula, so none was compared.", "Thorium has no stable isotope, so this crystal is radioactive.", "The gap in r²SCAN is typically 20 to 30% too narrow, by our tests.", "With spin–orbit coupling a gap in r²SCAN is usually too narrow, so it needn't be nearer the real one than the gap without."], "values": {"formation_energy_eV_per_atom": -1.515, "energy_above_hull_meV_per_atom": 56, "cohesive_energy_eV_per_atom": 6.09, "band_gap_eV": 1.34, "gap_is_direct": false, "least_direct_gap_eV": 1.83, "density_g_per_cm3": 7.94, "volume_Å3_per_atom": 16.11, "magnetic_order": "none", "formation_energy_with_spin_orbit_eV_per_atom": -1.516, "band_gap_with_spin_orbit_eV": 1.04, "least_direct_gap_with_spin_orbit_eV": 1.57, "dimensions_of_bonding": 3, "is_polar": false, "nearest_neighbours_Å": {"Be–N": 1.63, "Th–N": 2.3, "Sr–N": 2.72}, "neighbours": {"Sr": "8 N (2 at 2.72, 4 at 3.03 and 2 at 3.08 Å)", "Be": "4 N (2 at 1.63 and 2 at 2.37 Å, the nearest two 131° apart) [BeN₄ tetrahedron, uneven bonds, angles 103 to 131°]", "Th": "6 N at 2.30 to 2.53 Å, 2 Be at 2.98 Å and 5 Th (1 at 3.47, 2 at 3.67 and 2 at 3.70 Å) [ThN₆ octahedron, uneven bonds, angles 84 to 97°]", "N1": "4 Th at 2.53 Å and 2 Sr at 3.08 Å", "N2": "2 Th at 2.30 Å, 2 Be at 2.37 Å and 2 Sr at 2.72 Å", "N3": "1 Be at 1.63 Å, 3 Th (2 at 2.47 and 1 at 2.50 Å) and 2 Sr at 3.03 Å"}, "shortest_distances_of_other_pairs_Å": {"Sr–Be": 3.16, "Sr–Sr": 3.7, "Be–Be": 3.7, "Sr–Th": 3.92}, "lowest_mixture_of_other_formulas": [{"formula": "Th3N4", "space_group": "R-3m", "share_of_atoms": 0.438, "formation_energy_eV_per_atom": -1.84, "structure_is_from": "the Materials Project"}, {"formula": "SrBe2N2", "space_group": "I4/mcm", "share_of_atoms": 0.312, "formation_energy_eV_per_atom": -1.223, "structure_is_from": "the Materials Project"}, {"formula": "SrThN2", "space_group": "R-3m", "share_of_atoms": 0.25, "formation_energy_eV_per_atom": -1.535, "structure_is_by_analogy": true}], "energy_above_that_mixture_meV_per_atom": 56}, "structure": {"cell": {"a": 3.695, "b": 12.081, "c": 11.551}, "sites": [["Sr", "4c", 0, 0.0894, 0.25], ["Be", "4c", 0, 0.8015, 0.25], ["Th", "8f", 0, 0.3683, 0.0596], ["N", "4a", 0, 0, 0], ["N", "4c", 0, 0.424, 0.25], ["N", "8f", 0, 0.2542, 0.6214]], "relaxed_in": "r²SCAN", "before_relaxation": {"source": "a calculated one from the Alexandria database", "space_group": "Cmcm", "cell": {"a": 3.701, "b": 12.104, "c": 11.579}, "sites": [["Sr", "4c", 0, 0.09, 0.25], ["Be", "4c", 0, 0.8041, 0.25], ["Th", "8f", 0, 0.3681, 0.0593], ["N", "4a", 0, 0, 0], ["N", "4c", 0, 0.4233, 0.25], ["N", "8f", 0, 0.2537, 0.6212]]}}, "notes_on_the_results": {"notes": ["Through its 8 N, Sr shares faces with 2 Sr, edges with 3 Be and 10 Th, and corners with 2 Sr, 2 Be and 4 Th. Through its 4 N, Be shares edges with 3 Sr and 4 Th, and corners with 2 Sr, 2 Be (Be–N–Be 103°) and 2 Th. Through its 6 N, Th shares edges with 5 Sr, 2 Be and 5 Th, and corners with 2 Sr, 1 Be and 3 Th (Th–N–Th 146 to 180°).", "No moments survive from a start with parallel spins.", "The band gap is indirect, from the zone-boundary point k = (0.5, 0.5, 0) to the zone-boundary point k = (0, 1, 0). The least direct gap lies at the zone-boundary point k = (0, 1, 0). Here k is in the reciprocal axes of the conventional cell."]}, "run_times": {"relaxation_and_ground_state": ["The learned potential PET-MAD, first guess at the structure, which DFT may not use (16 atoms): 12 s on 4 vCPUs (AMD EPYC).", "Our DFT code, r²SCAN single point, 3 runs (16 atoms): from 14 s (24 k-points) to 31 s (48 k-points, spin-polarised) on 4 vCPUs (Intel Xeon), summing to 75 s.", "Our DFT code, r²SCAN relaxation (16 atoms, 48 k-points, 7 steps): 34 s on 4 vCPUs (Intel Xeon).", "Our DFT code, r²SCAN single point with band energies (16 atoms, 48 k-points, bands at 51 k-points): 11 s on 16 vCPUs (Intel Xeon).", "Our DFT code, r²SCAN single point with band energies, 2 runs (16 atoms, 48 k-points): 18 s (bands at 8 k-points) and 19 s (bands at 15 k-points) on 4 vCPUs (Intel Xeon).", "Our DFT code, r²SCAN+SOC single point with band energies, 2 runs (16 atoms, 24 k-points): 13 s (bands at 11 k-points) and 23 s (with a search for the band edges over many further k-points) on 16 vCPUs (Intel Xeon).", "Together these used 23 vCPU-minutes."]}}